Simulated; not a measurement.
{"formula": "Rb2LaReN4", "space_group": "I-4", "property": "lattice thermal conductivity", "of": {"temperature_K": 300}, "method": {"name": "harmonic phonons by finite displacements in r²SCAN", "program": "Our DFT code for the forces and phonopy 4.13 for the interpolation, with our own scripts for the force constants and sums", "known_error": "In our tests of r²SCAN, 11 of 136 crystals with a measured structure had an imaginary mode, and in 7 crystals whose lowest mode was at 20i to 73i cm⁻¹, VASP's lay within 9 cm⁻¹ of it."}, "notes": ["Wavevectors q are in the reciprocal axes of the conventional cell.", "The values leave out spin–orbit coupling.", "The remaining notes are on the crystal's structure and ground state.", "The gap in r²SCAN is typically 20 to 30% too narrow, by our tests."], "caution": "Some of these results are doubtful; see the notes after them.", "values": {"conductivity_W_per_m_K": null}, "structure": {"cell": {"a": 6.351, "c": 8.517}, "sites": [["Rb", "2a", 0, 0, 0], ["Rb", "2c", 0, 0.5, 0.25], ["La", "2b", 0, 0, 0.5], ["Re", "2d", 0, 0.5, 0.75], ["N", "8g", 0.1294, 0.3007, 0.631]], "relaxed_in": "r²SCAN", "starting_structure": "a calculated one from the Alexandria database"}, "ground_state": {"method": "r²SCAN", "program": "our DFT code", "energy_above_hull_meV_per_atom": 0, "magnetic_order": "none"}, "notes_on_the_results": {"notes": ["No conductivity was calculated, since the Boltzmann equation needs every phonon to be real.", "There are imaginary modes at 4 of the 4 wavevectors that were calculated. The lowest calculated mode is 70i cm⁻¹ at the zone-boundary point q = (0, 0, 1). It has 62% of its kinetic energy on N, 20% on La and 12% on Rb. N moves furthest. So the crystal would distort at 0 K, unless zero-point motion prevents it. Heat can make such a structure stable, which harmonic phonons can't show."]}, "run_times": {"this_property": ["Our DFT code, r²SCAN single point, 15 runs (8 atoms, 128 k-points): 11 to 40 s each on 4 vCPUs, summing to 6.6 min.", "Our DFT code, r²SCAN single point, 44 runs (16 atoms, 64 k-points): 7 to 22 s each on 16 vCPUs, summing to 8.6 min.", "Our DFT code, r²SCAN DFPT permittivity and Born charges with their ground state (8 atoms, 108 k-points, further k-points of its own for the field's response): 9 s on 16 vCPUs (AMD EPYC).", "phonopy, phonon spectrum and thermal properties from given force constants (8 atoms): 3 s on 4 vCPUs (Intel Xeon).", "phonopy, phonon density of states from given force constants (8 atoms): 2 s on 4 vCPUs (Intel Xeon).", "Together these used 2.8 vCPU-hours."]}}